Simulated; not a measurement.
{"material": "amorphous Al₄₁Si₃₂Ba₂₇ oxynitride with 19% N", "family": "silicate glasses and oxynitrides", "design": {"base": "Al", "second": "Ba", "second_percent": 27, "third": "Si", "third_percent": 32, "fourth": null, "fourth_percent": 0, "nitrogen": 19}, "nominal_atomic_percent": {"Al": 17.14, "Ba": 11.28, "N": 11.06, "O": 47.15, "Si": 13.37}, "method": "One cell of this glass, which learned potentials quenched from the melt and DFT then relaxed. One cell's values scatter about the glass's. Springs kept the hot anions from pairing. So fast a quench leaves more disorder than a real glass has, and the composition may really crystallise or unmix. VASP then calculated the cells in r²SCAN+rVV10 at one k-point, without spin. A learned potential proposes how the ions follow a strain or a field, and directions in which it slides are pinned. That can leave one cell's modulus a fifth too high. The moduli are Voigt's averages, an upper bound. Neighbours are counted within 1.32 times the cation's usual distance to its three nearest anions, and their means are over the cations. The mean bond length averages each kind of bond's median. The formation energy is from the elements' crystals and molecules, with no correction. The electrons' responses are plain r²SCAN's. The spectrum is of independent electrons on a finer mesh, with the empty bands raised by HSE06's shift. Tauc's line is fitted where α is 30,000 to 200,000 per cm, and no gap is given where it ends well below the cells' lowest transitions. The index is at 633 nm, from ε∞ in a finite field, with that spectrum's dispersion.", "check_against_measurements": {"summary": "Against measurements on dense films and bulk glasses of oxides and oxynitrides, this method's mean error, and its root-mean-square error in a change, were: density 1% low and 5% (45 cases); Young's modulus 18% low and 21% (29 cases); index 1% high and 3% (34 cases); dielectric constant κ 3% low and 37% (76 cases); Tauc gap 13% low and 23% (31 cases, and 1 with no value). Over amorphous materials of all sorts, they were 1% high and 2% for 50 bond lengths, and 1% high and 13% for 53 coordination numbers. No formation energy or thermal conductivity was compared.", "properties": {"density": {"bar": "met", "least_change_taken_as_resolved": "12%"}, "Young's modulus": {"bar": "missed, with an error in a change of 21% (23% among films), against a bar of 11% and 64% for predicting no change", "least_change_taken_as_resolved": "26%"}, "refractive index": {"bar": "missed, with an error in a change of 4.1% among films, against a bar of 3.5% and 19% for predicting no change", "least_change_taken_as_resolved": "7%"}, "dielectric constant κ": {"bar": "missed, with an error in a change of 37% (45% among films), against a bar of 15% and 90% for predicting no change", "least_change_taken_as_resolved": "57%"}, "Tauc gap": {"bar": "missed, with an error in a change of 23%, against a bar of 9% and 39% for predicting no change", "least_change_taken_as_resolved": "26%"}, "mean bond length": {"bar": "missed, with an error in a change of 2.7% among films, against a bar of 2% and 22% for predicting no change", "least_change_taken_as_resolved": "4%"}, "mean coordination number": {"bar": "missed, with an error in a change of 13% (15% among films), against a bar of 10% and 69% for predicting no change", "least_change_taken_as_resolved": "17%"}}}, "atoms_in_the_cell": {"Al": 17, "Ba": 12, "N": 11, "O": 47, "Si": 13}, "density_g_per_cm3": 3.878, "youngs_modulus_gpa": 92.869, "mean_coordination": 5.214, "mean_bond_length_angstrom": 2.247, "formation_energy_ev_per_atom": -2.812, "static_dielectric_constant": 9.445, "refractive_index": 1.757, "tauc_gap_ev": 4.317, "bulk_modulus_gpa": 70.796, "shear_modulus_gpa": 36.238, "electronic_dielectric_constant": 3.013, "hse06_gap_between_levels_at_gamma_ev": 4.007, "failures": [], "structure_from_the_learned_potential": {"cubic_cell_side_angstrom": 11.337, "positions_angstrom": {"Al": [[8.761, 5.606, 2.445], [8.817, 6.341, 7.975], [9.712, 4.441, 5.175], [9.123, 1.39, 7.687], [9.615, 9.284, 7.431], [6.937, 8.193, 6.39], [3.215, 4.016, 8.3], [6.076, 4.64, 1.362], [0.494, 2.656, 6.963], [9.064, 7.15, 5.066], [3.894, 11.144, 2.117], [1.943, 8.583, 1.811], [3.646, 6.507, 0.546], [10.084, 10.494, 10.049], [6.338, 2.721, 7.043], [0.16, 10.989, 7.809], [4.501, 10.589, 10.399]], "Ba": [[0.748, 6.971, 6.712], [5.419, 2.433, 10.3], [1.074, 0.574, 1.031], [7.332, 11.315, 4.546], [5.78, 7.797, 2.951], [0.633, 10.383, 4.542], [1.58, 4.598, 2.868], [3.413, 1.727, 5.855], [11.035, 6.859, 10.93], [8.709, 2.082, 1.533], [6.66, 7.313, 10.245], [4.961, 5.508, 5.924]], "N": [[8.811, 3.057, 4.218], [4.785, 3.429, 7.618], [9.173, 5.139, 9.339], [1.338, 9.017, 0.199], [7.13, 4.813, 2.891], [0.503, 4.454, 9.826], [11.119, 3.276, 5.405], [6.979, 4.376, 11.149], [9.639, 11.031, 8.357], [6.193, 2.192, 3.569], [10.502, 9.678, 2.325]], "O": [[6.657, 9.816, 7.255], [1.345, 3.083, 0.789], [7.158, 6.94, 7.693], [0.635, 7.423, 2.418], [3.996, 7.127, 10.252], [4.783, 3.428, 1.556], [10.451, 2.679, 8.157], [3.824, 3.697, 4.024], [4.183, 8.051, 7.823], [3.835, 0.178, 0.393], [10.513, 8.014, 4.468], [10.693, 1.174, 3.513], [3.309, 7.511, 1.924], [3.148, 9.957, 9.56], [2.996, 5.811, 8.09], [6.796, 3.819, 5.662], [7.691, 2.256, 8.03], [5.301, 6.172, 1.004], [9.917, 0.042, 0.261], [5.318, 0.034, 9.029], [9.744, 5.648, 3.92], [2.567, 8.517, 5.714], [5.532, 10.493, 2.391], [9.384, 4.99, 0.89], [9.414, 9.107, 10.97], [9.771, 7.799, 8.383], [7.325, 7.108, 4.902], [5.921, 0.958, 6.551], [0.55, 10.421, 9.482], [2.244, 5.456, 0.358], [9.172, 7.34, 2.164], [6.767, 0.782, 0.52], [1.743, 7.934, 9.025], [3.659, 1.329, 2.969], [11.298, 9.535, 6.873], [3.037, 3.573, 10.003], [7.898, 10.035, 1.637], [4.154, 10.474, 6.744], [0.934, 0.918, 6.943], [9.483, 3.031, 10.571], [5.819, 9.662, 11.236], [8.656, 8.752, 6.083], [5.257, 8.368, 5.557], [9.496, 1.06, 5.943], [9.498, 5.83, 6.375], [1.969, 3.469, 7.213], [2.524, 10.12, 2.607]], "Si": [[1.758, 9.335, 10.02], [3.948, 8.873, 6.401], [8.571, 4.453, 10.841], [1.746, 4.061, 10.891], [10.51, 8.071, 2.821], [10.386, 3.828, 9.4], [3.239, 7.213, 8.846], [9.46, 9.955, 1.076], [6.485, 10.66, 1.034], [7.166, 3.493, 4.061], [10.09, 2.051, 4.721], [5.576, 10.982, 7.487], [4.652, 2.676, 3.011]]}}, "structure_relaxed_by_dft": {"cubic_cell_side_angstrom": 11.309, "positions_angstrom": {"Al": [[8.727, 5.597, 2.442], [8.791, 6.322, 7.951], [9.688, 4.418, 5.158], [9.101, 1.372, 7.669], [9.601, 9.257, 7.412], [6.926, 8.18, 6.356], [3.214, 4.025, 8.268], [6.049, 4.621, 1.353], [0.503, 2.656, 6.944], [9.054, 7.116, 5.046], [3.873, 11.124, 2.133], [1.945, 8.544, 1.828], [3.638, 6.503, 0.548], [10.033, 10.462, 10.028], [6.336, 2.716, 7.033], [0.172, 10.959, 7.806], [4.488, 10.555, 10.381]], "Ba": [[0.746, 6.939, 6.719], [5.395, 2.419, 10.274], [1.059, 0.574, 1.059], [7.315, 11.272, 4.538], [5.781, 7.787, 2.926], [0.651, 10.354, 4.554], [1.571, 4.614, 2.833], [3.408, 1.744, 5.835], [11.022, 6.851, 10.911], [8.696, 2.074, 1.535], [6.649, 7.284, 10.217], [5.0, 5.51, 5.902]], "N": [[8.798, 3.038, 4.175], [4.788, 3.438, 7.602], [9.135, 5.117, 9.309], [1.364, 8.975, 0.211], [7.105, 4.788, 2.876], [0.495, 4.458, 9.78], [11.095, 3.257, 5.382], [6.952, 4.336, 11.119], [9.611, 10.991, 8.331], [6.153, 2.184, 3.565], [10.489, 9.653, 2.319]], "O": [[6.66, 9.813, 7.193], [1.319, 3.093, 0.781], [7.135, 6.925, 7.66], [0.623, 7.379, 2.398], [3.993, 7.14, 10.237], [4.748, 3.421, 1.543], [10.426, 2.663, 8.131], [3.814, 3.727, 4.016], [4.189, 8.055, 7.807], [3.829, 0.17, 0.407], [10.503, 7.984, 4.462], [10.687, 1.161, 3.487], [3.3, 7.459, 1.963], [3.128, 9.97, 9.518], [3.004, 5.812, 8.071], [6.814, 3.796, 5.655], [7.678, 2.247, 8.026], [5.297, 6.159, 0.987], [9.881, 0.036, 0.265], [5.325, 0.01, 9.011], [9.712, 5.628, 3.909], [2.558, 8.474, 5.695], [5.513, 10.484, 2.415], [9.35, 4.985, 0.888], [9.359, 9.073, 10.952], [9.752, 7.77, 8.367], [7.311, 7.088, 4.874], [5.9, 0.974, 6.535], [0.531, 10.399, 9.487], [2.236, 5.456, 0.335], [9.12, 7.333, 2.175], [6.757, 0.782, 0.521], [1.739, 7.926, 9.002], [3.611, 1.341, 2.972], [11.289, 9.503, 6.873], [3.025, 3.56, 9.964], [7.873, 10.016, 1.669], [4.14, 10.458, 6.71], [0.945, 0.92, 6.94], [9.465, 3.017, 10.546], [5.796, 9.624, 11.234], [8.65, 8.722, 6.059], [5.253, 8.355, 5.528], [9.471, 1.042, 5.919], [9.476, 5.8, 6.361], [1.968, 3.494, 7.178], [2.514, 10.085, 2.615]], "Si": [[1.754, 9.325, 10.003], [3.941, 8.852, 6.375], [8.542, 4.438, 10.81], [1.735, 4.059, 10.845], [10.483, 8.047, 2.816], [10.353, 3.814, 9.367], [3.241, 7.216, 8.825], [9.427, 9.924, 1.087], [6.462, 10.637, 1.05], [7.147, 3.474, 4.043], [10.073, 2.035, 4.699], [5.565, 10.962, 7.459], [4.621, 2.681, 3.004]]}}, "run_times": ["melt and quench on the learned potential PET-MAD-S 1.6 (with VASP's single points, to correct its pressure), 6 runs (98 to 101 atoms): 6,300 to 8,444 s each on 4 vCPUs (AMD EPYC).", "r²SCAN+rVV10 relaxation in VASP, 6 runs (98 to 101 atoms): 284 to 721 s each on 16 vCPUs (AMD EPYC).", "r²SCAN response to a field in VASP, 4 runs (98 to 101 atoms): 790 to 1,845 s each on 16 vCPUs (AMD EPYC, Intel Xeon).", "r²SCAN+rVV10 force constants in VASP, 4 runs (98 to 101 atoms): 388 to 738 s each on 16 vCPUs (AMD EPYC, Intel Xeon).", "r²SCAN+rVV10 elastic constants in VASP, 6 runs (98 to 101 atoms): 591 to 1,040 s each on 16 vCPUs (AMD EPYC).", "HSE06 levels in VASP, 4 runs (98 to 101 atoms): 102 to 231 s each on 16 vCPUs (AMD EPYC, Intel Xeon).", "r²SCAN optical spectrum in VASP, 4 runs (98 to 101 atoms): 421 to 1,088 s each on 16 vCPUs (AMD EPYC, Intel Xeon)."]}